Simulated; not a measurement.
{"step": "H2* + O* → OH* + H*", "covered_by": "O*, 12 in the cell, or 8.9 a nm²", "face": "Ru(10-15)", "about": "Part of a network of reactions for the thermal atomic layer deposition of Ru on itself. The slab was cut from the crystal at rev-vdW-DF2's lattice (a = 2.711, c = 4.276 Å), and is 7.2 Å thick, with its lowest 50% of atoms held. It has narrow (0001) terraces, between steps of both close-packed sorts. In rev-vdW-DF2's tests of this slab with Cl, CO and an adatom, a finer k-mesh than the energies' moved an energy of adsorption by up to 0.01 eV (0.6%), a wider cell (where the site was the same) by 0.01 eV (0.6%), and more held layers by 0.13 eV (7.0%), where the percentages are of those energies' mean size.", "method": "Plane-wave PAW DFT in our DFT code. rev-vdW-DF2 made the structures and vibrations, from starts that learned potentials proposed, and r²SCAN+rVV10, optB88-vdW and RPBE are single points on those structures. optB88-vdW is close kin to rev-vdW-DF2, so their agreement shows little. RPBE has no dispersion, so it binds large fragments too weakly, to the slab and to each other. A star marks what is adsorbed. Energies are electronic, with no zero-point energy unless they say so. PET-MAD ran with D3 dispersion. The slab is Ru80, with its lowest 40 atoms held, in a cell of 1.35 nm² by 22.5 Å, with a dipole correction. Its k-mesh is 2×2 shifted for structures and 3×3 for energies, which are extrapolated from a Gaussian smearing of 0.2 eV. Each energy had a search for lower electronic states. rev-vdW-DF2's also tested for a magnet, and the other methods have spin only where it found one. In a bond or a structure the slab's atoms are marked (s) and the layer's (l), and z is from the slab's highest atom under the layer alone. Atoms count as bonded within 1.22 times the sum of their covalent radii plus 0.1 Å, and hollows of different stacking aren't told apart. Wavenumbers are with the slab held still, so by the reduced mass the stretch of a bond to one of its atoms is too low, by up to about half where that atom is much the lighter. The layer is held still too, so the stretch of a heavy atom's bond to one of its light atoms can be several times too low. The layer's copies are spectators, and whatever the equation names is added to them. Every structure has that same count, which stay whole on the slab but are arranged anew, and its energy is taken against the layer alone, as its own search arranged it, which needn't be the lowest way. What is added can squeeze the spectators into the rest of a small cell, which can cost more than on a wide face at this coverage. Only a metal atom that is added, bare or in a complex, may bond to spectators, and not if one of its ligands is their like. Any other bond to one counts as another species, and so as another step. Whether such a layer would form, or last at a process's temperature, isn't tested here. Each reactant and product is at its lowest found, in a cell of its own with the whole layer. But H2* was sought by landing the free molecule, so a lower form may lie behind a barrier. A path may pass through such a form, and the values still count from the given one.", "the_layer_alone_in_rev-vdW-DF2": {"copies_by_their_bonds": {"O to 3 Ru": 8, "O to 2 Ru": 4}}, "search": "The learned potential PET-MAD began 18 scans and 40 guesses with the bonds half made, tried tops in 80 further arrangements of the spectators, and refined the lowest. DFT tried 3 of its lowest paths, and a lower one may exist. Moves between sites, of the spectators too, are taken to be faster than the step.", "known_errors": ["Against 15 barriers of small molecules on Ru, Rh, Ir and NiAl, derived from measurements (three are those of functionals that match molecular beams, one of them RPBE), the mean absolute error was 0.41 eV (46% of the mean size) in rev-vdW-DF2, 0.50 (55%) in r²SCAN+rVV10, 0.35 (39%) in optB88-vdW and 0.16 (18%) in RPBE. On average rev-vdW-DF2 put the 7 from the gas 0.56 eV (77%) too low, the 5 splittings on the surface 0.29 eV (31%) too low and the 3 recombinations 0.28 eV (22%) too high. In rev-vdW-DF2, 29 differences between them of over 0.2 eV (0.87 on average) were 58% off, and 86% had the right sign. So rev-vdW-DF2 missed our pass mark (0.2 eV and 25%, with differences under 50% off and 85% right in sign). RPBE met it. Trends between faces are barely tested. No measured case had a halogen, a precursor or a large ligand, or was on Mo or a silicide.", "That check is of clean faces. Among spectators only two values were checked, water's binding among O on Ru and CO's barrier to burning among O on Rh (with 0.44 of a layer, against the measured 0.5), and the mean absolute error was 0.18 eV (20% of the mean size) in rev-vdW-DF2, 0.33 (37%) in r²SCAN+rVV10, 0.18 (21%) in optB88-vdW and 0.27 (30%) in RPBE. These are too few for a pass.", "A lower arrangement may exist. A fragment that is no step's reactant has seldom had such a start.", "Of 161 random states and tops on covered faces, a search twice as long from another seed found one lower by over 0.1 eV for 29 (18%), by 1.12 eV at most, and only a higher one for 25. It found one for 1 of the 2 that had none.", "In 14 random cases with no spin in the narrower cells, VASP's r²SCAN+rVV10 gave the saddles' heights over their two ends within 0.008 eV of this program's on average (1.0% of their mean size), and 0.04 eV at worst."], "outcome": "The top is a saddle that was converged on DFT's forces, with a negative curvature along its mode. DFT relaxations from its two sides gave the structures before and after it. Those could stop at 0.05 eV/Å, so either may be a shelf and no true minimum.", "top_above_the_reactants_eV": {"covered": {"rev-vdW-DF2": 0.46, "r²SCAN+rVV10": 0.44, "optB88-vdW": 0.54, "RPBE": 0.55, "range": "0.11 eV, 22% of their mean size (0.10 eV without RPBE)"}, "clean": {"rev-vdW-DF2": 0.91, "r²SCAN+rVV10": 0.95, "optB88-vdW": 0.95, "RPBE": 1.0}}, "top_above_the_products_eV": {"covered": {"rev-vdW-DF2": 1.23, "r²SCAN+rVV10": 1.27, "optB88-vdW": 1.25, "RPBE": 1.45, "range": "0.22 eV, 17% of their mean size (0.04 eV without RPBE)"}, "clean": {"rev-vdW-DF2": 1.19, "r²SCAN+rVV10": 1.27, "optB88-vdW": 1.24, "RPBE": 1.31}}, "reaction_energy_eV": {"covered": {"rev-vdW-DF2": -0.78, "r²SCAN+rVV10": -0.82, "optB88-vdW": -0.71, "RPBE": -0.89, "range": "0.18 eV, 23% of their mean size (0.11 eV without RPBE)", "signs": "agree"}, "clean": {"rev-vdW-DF2": -0.28, "r²SCAN+rVV10": -0.32, "optB88-vdW": -0.29, "RPBE": -0.3}}, "rise_of_the_top_from_the_clean_face_eV": {"rev-vdW-DF2": 1.23, "r²SCAN+rVV10": 1.23, "optB88-vdW": 1.23, "RPBE": 1.49, "range": "0.26 eV, 20% of their mean size (0.00 eV without RPBE)", "signs": "agree"}, "rates": {"about": "By transition-state theory, at kT/h over the highest in free energy of the top and the two sides, with no tunnelling, diffusion or count of equivalent paths. Where two fragments meet, a constant is per site, and is to be multiplied by both coverages. The adsorbate's atoms vibrate harmonically on a rigid slab, with imaginary modes and those under 50 cm⁻¹ raised to that, which understates the entropy of what is loosely bound. They leave out the layer's own vibrations and the entropy of its arrangements.", "°C": [200, 300, 400], "forward": {"rev-vdW-DF2_zero_point_change_to_the_top_eV": -0.05, "rev-vdW-DF2_prefactor_over_the_top_at_300_°C_per_s": "1.1e+12", "log10_rate_constant_per_s": {"rev-vdW-DF2": [7.8, 8.5, 9.0], "r²SCAN+rVV10": [7.9, 8.6, 9.1], "optB88-vdW": [6.9, 7.8, 8.4], "RPBE": [6.7, 7.6, 8.3], "range": [1.2, 1.0, 0.8], "range_without_RPBE": [1.0, 0.8, 0.7]}}, "backward": {"rev-vdW-DF2_zero_point_change_to_the_top_eV": -0.14, "rev-vdW-DF2_prefactor_over_the_top_at_300_°C_per_s": "3.7e+12", "log10_rate_constant_per_s": {"rev-vdW-DF2": [0.9, 3.0, 4.4], "r²SCAN+rVV10": [0.5, 2.6, 4.1], "optB88-vdW": [0.7, 2.8, 4.3], "RPBE": [-1.4, 1.1, 2.8], "range": [2.3, 1.9, 1.6], "range_without_RPBE": [0.4, 0.4, 0.3]}}}, "in_rev-vdW-DF2": {"apart": {"H2*": "H to 1 Ru (×2)", "O*": "O to 2 Ru", "H*": "H to 3 Ru", "OH*": "O to 2 Ru"}, "along_the_path": {"before": {"eV_against_the_top_on_the_structures_mesh": -0.38, "parting_H1–H2_Å": 0.81, "forming_H1–O3_Å": 2.17, "bonded": "H to 1 Ru (×2); O to 3 Ru"}, "top": {"eV_against_the_top_on_the_structures_mesh": 0.0, "parting_H1–H2_Å": 1.05, "forming_H1–O3_Å": 1.26, "bonded": "H to 1 Ru; O to 3 Ru"}, "after": {"eV_against_the_top_on_the_structures_mesh": -0.19, "parting_H1–H2_Å": 1.69, "forming_H1–O3_Å": 1.0, "bonded": "H to 1 Ru; O to 3 Ru"}}, "at_the_top": {"bonds_to_the_slab_Å": {"H2–Ru(s)": [1.74], "O3–Ru(s)": [2.04, 2.08, 2.1]}, "own_bonds_Å": {"H1–O3": 1.26}, "bader_charge_e": -0.73, "bader_charges_e": {"H1": 0.39, "H2": -0.21, "O3": -0.91}, "work_function_eV": {"the_layer_alone": 6.38, "with_it": 6.37}, "wavenumbers_cm-1": "1230i 367 380 457 544 837 984 1291 1630", "to_the_nearest_spectators_Å": ["H2–O(l) 2.62", "O3–O(l) 2.70", "O3–O(l) 2.73"], "structure_Å": "H1 0.00 0.00 0.68; H2 0.79 -0.47 1.19; O3 -0.97 0.41 0.00; Ru(s) 1.90 -0.59 -0.14; Ru(s) -0.34 -0.87 -1.55; Ru(s) -0.61 1.82 -1.49; Ru(s) -2.81 0.22 -0.88; O(l) 2.98 0.88 0.71; O(l) -0.73 -2.28 -0.15; O(l) -1.29 3.11 -0.11"}}, "doubts": ["Some of these results are doubtful; see the notes after them."], "notes_on_the_results": {"doubts": ["On PET-MAD 29 of 40 starts of H2* on the clean face broke up, so it may split as it lands. Its state is only the lowest that stayed whole."]}, "run_times": ["a search for a fragment's layers with the learned potential PET-MAD (112 atoms): 3,385 s on 16 vCPUs (AMD EPYC).", "anneals by molecular dynamics, and relaxations with a learned potential, and not DFT (92 atoms): 122 s on one shared H100.", "relaxations with a learned potential, and not DFT (92 atoms): 2 s on one shared H100.", "rev-vdW-DF2 relaxation of a slab in our DFT code, 5 runs (92 atoms): 61 to 156 s each on 16 vCPUs (AMD EPYC, Intel Xeon).", "rev-vdW-DF2 single point on a slab in our DFT code, with a search for lower electronic states, 3 runs (92 to 95 atoms): 49 to 667 s each on 16 vCPUs (AMD EPYC, Intel Xeon).", "a search for a fragment's poses with the learned potential PET-MAD (82 atoms): 436 s on 16 vCPUs (Intel Xeon).", "a search for a step's saddles with the learned potential PET-MAD, 2 runs (83 to 95 atoms): 1,130 to 1,277 s each on 16 vCPUs (AMD EPYC, Intel Xeon).", "a search for a fragment's poses among spectators with the learned potential PET-MAD (94 atoms): 485 s on 16 vCPUs (AMD EPYC).", "rev-vdW-DF2 search for a saddle and its ends in our DFT code, with the learned potential PET-MAD choosing the steps (95 atoms): 1,971 s on 16 vCPUs (Intel Xeon).", "r²SCAN+rVV10 single point on a slab in our DFT code, with a search for lower electronic states, 2 runs (92 to 95 atoms): 301 to 330 s each on 16 vCPUs (AMD EPYC).", "optB88-vdW single point on a slab in our DFT code, with a search for lower electronic states, 2 runs (92 to 95 atoms): 83 to 114 s each on 16 vCPUs (AMD EPYC).", "RPBE single point on a slab in our DFT code, with a search for lower electronic states, 2 runs (92 to 95 atoms): 83 to 106 s each on 16 vCPUs (AMD EPYC, Intel Xeon).", "rev-vdW-DF2 force constants of an adsorbate by finite differences in our DFT code (95 atoms): 571 s on 16 vCPUs (Intel Xeon)."]}